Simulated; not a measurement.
{"formula": "C13H11N3O2", "space_group": "Cc", "property": "effective masses", "method": {"name": "r²SCAN+rVV10 without spin–orbit coupling or phonons, as the bare bands' conductivity masses, averaged over each edge's carriers at 300 K", "program": "The DFT code and BoltzTraP2 26.3.1"}, "notes": ["A carrier's mass is the harmonic mean over directions.", "The distance to the next band is the least at one k-point, among the states within 0.1 eV of the edge.", "A density-of-states mass gives the effective density of states at 300 K, and can lie under the conductivity mass where a band isn't parabolic."], "caution": "The crystal's structure or ground state is in some doubt; see the notes after the results.", "structure": {"cell": {"a": 6.039, "b": 23.123, "c": 7.869, "beta": 97.03}, "sites": [["C", "4a", 0, -0.0004, 0], ["C", "4a", 0.016, 0.2136, 0.9729], ["C", "4a", 0.0653, 0.1195, 0.5469], ["C", "4a", 0.1016, 0.3106, 0.8614], ["C", "4a", 0.0775, 0.1572, 1.0136], ["C", "4a", 0.171, 0.027, 0.4307], ["C", "4a", 0.1611, 0.2506, 0.8981], ["C", "4a", 0.2079, 0.0869, 0.4549], ["C", "4a", 0.2833, 0.1361, 0.978], ["C", "4a", 0.3601, 0.4669, 0.0918], ["C", "4a", 0.3684, 0.2293, 0.8644], ["C", "4a", 0.3926, 0.4074, 0.1138], ["C", "4a", 0.4278, 0.1723, 0.9038], ["H", "4a", -0.0358, 0.1295, 0.0735], ["H", "4a", 0.0874, 0.3443, 0.3763], ["H", "4a", 0.0953, 0.1652, 0.5666], ["H", "4a", 0.2107, 0.3367, 0.7907], ["H", "4a", 0.281, 0.0024, 0.3589], ["H", "4a", 0.2819, 0.383, 0.1847], ["H", "4a", 0.3323, 0.0918, 1.0076], ["H", "4a", 0.3561, 0.2697, 0.4992], ["H", "4a", 0.4815, 0.087, 0.3196], ["H", "4a", 0.4831, 0.2576, 0.8081], ["H", "4a", 0.4698, 0.4547, 0.4828], ["O", "4a", 0.0682, 0.4648, 0.2518], ["O", "4a", 0.1707, 0.4518, 0.6604], ["N", "4a", 0.1898, 0.4946, 0.1709], ["N", "4a", 0.3834, 0.1117, 0.3892], ["N", "4a", 0.4285, 0.1678, 0.4184]], "relaxed_in": "r²SCAN+rVV10", "starting_structure": "a measured one from the Crystallography Open Database"}, "values": {"electron_mass_mₑ": 8.3, "electron_masses_by_direction_mₑ": {"at 4° from a": 4.5, "along b": 9.8, "at 4° from the normal to the ab plane": 29}, "electron_density_of_states_mass_mₑ": 6.3, "effective_density_of_conduction_states_at_300_K_per_cm3": 3.9e+20, "conduction_bottom_at": "Γ", "distance_to_the_next_conduction_band_eV": 0.0, "hole_mass_mₑ": 4.3, "hole_masses_by_direction_mₑ": {"at 2° from the normal to the bc plane": 1.8, "at 2° from c": 12, "along b": 21}, "hole_density_of_states_mass_mₑ": 4.2, "effective_density_of_valence_states_at_300_K_per_cm3": 2.2e+20, "valence_top_at": "Γ", "distance_to_the_next_valence_band_eV": 0.0}, "ground_state": {"method": "r²SCAN+rVV10", "program": "dft", "energy_above_hull_meV_per_atom": 339, "magnetic_order": "none"}, "notes_on_the_results": {"notes": ["The remaining notes are on the crystal's structure and ground state.", "The crystal's relaxation moved far from the starting structure.", "Its volume ends 9% smaller and its cell's c ends 8% shorter than in the measured structure from which it began. The calculation leaves out thermal and zero-point expansion.", "In our tests on crystals of molecules, so narrow a gap in r²SCAN+rVV10 was typically 25 to 40% narrower than HSE06's, which may itself be too narrow."], "on_the_method": {"known_error": "We have no test on crystals of molecules or on bands as narrow as its electrons' and holes', whose masses depend strongly on the functional, and whose real carriers often hop as small polarons."}}, "run_times": {"this_property": ["r²SCAN+rVV10 single point with band energies, 5 runs (58 atoms, 24 k-points): from 22 s (bands at 38 k-points) to 2.1 min (bands at 320 k-points) on 16 vCPUs (Intel Xeon), summing to 5.8 min.", "BoltzTraP2, band interpolation and Boltzmann transport (58 atoms, 4 bands, 369 irreducible k-points): 3 s on 4 vCPUs (AMD EPYC).", "Together these used 94 vCPU-minutes."]}}